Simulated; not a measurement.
{"step": "RhCp(CO)2* + O* → Rh(cyclo[CCHCHCHCH])(CO)2* + OH*", "covered_by": "O*, 8 in the cell, or 5.1 a nm²", "abbreviations": {"Cp": "cyclopentadienyl, C5H5"}, "face": "Rh(111)", "about": "Part of a network of reactions for the thermal atomic layer deposition of Rh on itself. The slab was cut from the crystal at rev-vdW-DF2's lattice (a = 3.811 Å), and is 6.6 Å thick, with its lowest 50% of atoms held. In rev-vdW-DF2's tests of this slab with Cl, CO and an adatom, a finer k-mesh than the energies' moved an energy of adsorption by up to 0.01 eV (0.6%), a wider cell (where the site was the same) by 0.04 eV (2.1%), and more held layers by 0.06 eV (3.0%), where the percentages are of those energies' mean size. The clean slab has no moment in rev-vdW-DF2, but r²SCAN+rVV10 has a magnetic state that is 3 meV an atom lower, which isn't used.", "method": "Plane-wave PAW DFT in our DFT code. rev-vdW-DF2 made the structures and vibrations, from starts that learned potentials proposed, and r²SCAN+rVV10, optB88-vdW and RPBE are single points on those structures. optB88-vdW is close kin to rev-vdW-DF2, so their agreement shows little. RPBE has no dispersion, so it binds large fragments too weakly, to the slab and to each other. A star marks what is adsorbed. Energies are electronic, with no zero-point energy unless they say so. PET-MAD ran with D3 dispersion. The slab is Rh100, with its lowest 50 atoms held, in a cell of 1.57 nm² by 25 Å, with a dipole correction. Its k-mesh is 2×2 shifted for structures and 3×3 for energies, which are extrapolated from a Gaussian smearing of 0.2 eV. Each energy had a search for lower electronic states. rev-vdW-DF2's also tested for a magnet, and the other methods have spin only where it found one. In a bond or a structure the slab's atoms are marked (s) and the layer's (l), and z is from the slab's highest atom under the layer alone. Atoms count as bonded within 1.22 times the sum of their covalent radii plus 0.1 Å, and hollows of different stacking aren't told apart. Wavenumbers are with the slab held still, so by the reduced mass the stretch of a bond to one of its atoms is too low, by up to about half where that atom is much the lighter. The layer is held still too, so the stretch of a heavy atom's bond to one of its light atoms can be several times too low. The layer's copies are spectators, and whatever the equation names is added to them. Every structure has that same count, which stay whole on the slab but are arranged anew, and its energy is taken against the layer alone, as its own search arranged it, which needn't be the lowest way. What is added can squeeze the spectators into the rest of a small cell, which can cost more than on a wide face at this coverage. Only a metal atom that is added, bare or in a complex, may bond to spectators, and not if one of its ligands is their like. Any other bond to one counts as another species, and so as another step. Whether such a layer would form, or last at a process's temperature, isn't tested here. Each reactant and product is at its lowest found, in a cell of its own with the whole layer. But RhCp(CO)2* was sought by landing the free molecule, so a lower form may lie behind a barrier. A path may pass through such a form, and the values still count from the given one.", "the_layer_alone_in_rev-vdW-DF2": {"copies_by_their_bonds": {"O to 3 Rh": 8}}, "search": "The learned potential PET-MAD began 18 scans and 40 guesses with the bonds half made, tried tops in 112 further arrangements of the spectators, and refined the lowest. DFT tried 3 of its lowest paths, and a lower one may exist. Moves between sites, of the spectators too, are taken to be faster than the step.", "known_errors": ["Against 15 barriers of small molecules on Ru, Rh, Ir and NiAl, derived from measurements (three are those of functionals that match molecular beams, one of them RPBE), the mean absolute error was 0.41 eV (46% of the mean size) in rev-vdW-DF2, 0.50 (55%) in r²SCAN+rVV10, 0.35 (39%) in optB88-vdW and 0.16 (18%) in RPBE. On average rev-vdW-DF2 put the 7 from the gas 0.56 eV (77%) too low, the 5 splittings on the surface 0.29 eV (31%) too low and the 3 recombinations 0.28 eV (22%) too high. In rev-vdW-DF2, 29 differences between them of over 0.2 eV (0.87 on average) were 58% off, and 86% had the right sign. So rev-vdW-DF2 missed our pass mark (0.2 eV and 25%, with differences under 50% off and 85% right in sign). RPBE met it. Trends between faces are barely tested. No measured case had a halogen, a precursor or a large ligand, or was on Mo or a silicide.", "In all 26 whole reactions that were checked against tabulated enthalpies (of metal halides, carbonyls and RuO₄), all four methods put the way from the gaseous precursor to the film too far uphill, by a mean 1.6 to 1.9 eV a molecule (47% to 57% of the mean size). Their spread doesn't show this error, and how it's shared among the steps is unknown.", "That check is of clean faces. Among spectators only two values were checked, water's binding among O on Ru and CO's barrier to burning among O on Rh (with 0.44 of a layer, against the measured 0.5), and the mean absolute error was 0.18 eV (20% of the mean size) in rev-vdW-DF2, 0.33 (37%) in r²SCAN+rVV10, 0.18 (21%) in optB88-vdW and 0.27 (30%) in RPBE. These are too few for a pass.", "A lower arrangement may exist. A fragment that is no step's reactant has seldom had such a start.", "Of 161 random states and tops on covered faces, a search twice as long from another seed found one lower by over 0.1 eV for 29 (18%), by 1.12 eV at most, and only a higher one for 25. It found one for 1 of the 2 that had none.", "In 14 random cases with no spin in the narrower cells, VASP's r²SCAN+rVV10 gave the saddles' heights over their two ends within 0.008 eV of this program's on average (1.0% of their mean size), and 0.04 eV at worst."], "outcome": "The top is a saddle that was converged on DFT's forces, with a negative curvature along its mode. DFT relaxations from its two sides gave the structures before and after it. Those could stop at 0.05 eV/Å, so either may be a shelf and no true minimum.", "top_above_the_reactants_eV": {"covered": {"rev-vdW-DF2": 1.72, "r²SCAN+rVV10": 1.67, "optB88-vdW": 1.82, "RPBE": 2.05, "range": "0.38 eV, 21% of their mean size (0.15 eV without RPBE)"}, "clean": {"rev-vdW-DF2": 1.08, "r²SCAN+rVV10": 1.13, "optB88-vdW": 1.12, "RPBE": 1.45}}, "rise_of_the_top_from_the_clean_face_eV": {"rev-vdW-DF2": 1.6, "r²SCAN+rVV10": 1.51, "optB88-vdW": 1.64, "RPBE": 1.82, "range": "0.31 eV, 19% of their mean size (0.13 eV without RPBE)", "signs": "agree"}, "rates": {"about": "By transition-state theory, at kT/h over the highest in free energy of the top and the two sides, with no tunnelling, diffusion or count of equivalent paths. Where two fragments meet, a constant is per site, and is to be multiplied by both coverages. The adsorbate's atoms vibrate harmonically on a rigid slab, with imaginary modes and those under 50 cm⁻¹ raised to that, which understates the entropy of what is loosely bound. They leave out the layer's own vibrations and the entropy of its arrangements. The products apart have no energy here, so no rise to them is counted.", "°C": [200, 300, 400], "forward": {"rev-vdW-DF2_zero_point_change_to_the_top_eV": -0.18, "rev-vdW-DF2_prefactor_over_the_top_at_300_°C_per_s": "4.1e+12", "log10_rate_constant_per_s": {"rev-vdW-DF2": [-3.8, -0.9, 1.2], "r²SCAN+rVV10": [-3.3, -0.5, 1.5], "optB88-vdW": [-4.8, -1.7, 0.5], "RPBE": [-7.3, -3.8, -1.3], "range": [4.0, 3.3, 2.8], "range_without_RPBE": [1.5, 1.2, 1.0]}}}, "in_rev-vdW-DF2": {"apart": {"RhCp(CO)2*": "Rh to 3 Rh; C to 1 Rh (×2)", "O*": "O to 3 Rh"}, "along_the_path": {"before": {"eV_against_the_top_on_the_structures_mesh": -1.47, "parting_C4–H5_Å": 1.09, "forming_H5–O16_Å": 2.34, "bonded": "Rh to 3 Rh; C to 1 Rh (×2); O to 3 Rh"}, "top": {"eV_against_the_top_on_the_structures_mesh": 0.0, "parting_C4–H5_Å": 1.48, "forming_H5–O16_Å": 1.12, "bonded": "Rh to 3 Rh; C to 1 Rh (×3); O to 3 Rh"}, "after": {"eV_against_the_top_on_the_structures_mesh": -0.6, "parting_C4–H5_Å": 3.67, "forming_H5–O16_Å": 0.98, "bonded": "Rh to 3 Rh; C to 1 Rh (×3); O to 2 Rh"}}, "at_the_top": {"bonds_to_the_slab_Å": {"Rh1–Rh(s)": [2.65, 2.66, 2.75], "C4–Rh(s)": [2.25], "C12–Rh(s)": [2.05], "C14–Rh(s)": [2.04], "O16–Rh(s)": [2.07, 2.16, 2.18]}, "own_bonds_Å": {"Rh1–C2": 2.23, "Rh1–C4": 2.22, "C2–C4": 1.46, "Rh1–C6": 2.21, "C4–C6": 1.46, "Rh1–C8": 2.3, "C6–C8": 1.43, "Rh1–C10": 2.3, "C2–C10": 1.43, "C8–C10": 1.42, "Rh1–C12": 1.99, "C12–O13": 1.17, "Rh1–C14": 2.0, "C14–O15": 1.17}, "bader_charge_e": -0.64, "bader_charges_e": {"Rh1": 0.47, "C2": -0.1, "C4": -0.29, "C6": -0.1, "C8": -0.07, "C10": -0.07, "C12": 0.85, "O13": -1.07, "C14": 0.85, "O15": -1.07, "O16": -0.91}, "work_function_eV": {"the_layer_alone": 6.08, "with_it": 5.3}, "wavenumbers_cm-1": "896i 51 72 78 90 122 145 148 171 198 205 245 270 317 324 337 392 396 435 439 446 457 484 552 645 794 798 809 844 881 909 966 972 1015 1042 1085 1144 1240 1257 1361 1364 1407 1824 1837 3122 3124 3138 3150", "to_the_nearest_spectators_Å": ["H7–O(l) 2.53", "H3–O(l) 2.57", "O16–O(l) 2.91"], "structure_Å": "Rh1 0.00 0.00 2.21; C2 -1.13 -1.76 2.98; H3 -2.17 -1.95 2.71; C4 0.03 -2.22 2.24; H5 0.09 -3.67 1.93; C6 1.17 -1.71 3.00; H7 2.22 -1.85 2.74; C8 0.70 -1.00 4.16; H9 1.33 -0.51 4.90; C10 -0.72 -1.02 4.14; H11 -1.38 -0.56 4.87; C12 -1.44 1.37 2.06; O13 -2.11 2.03 2.76; C14 1.47 1.35 2.05; O15 2.14 2.00 2.77; O16 0.15 -4.64 1.37; Rh(s) 0.02 -1.70 0.06; Rh(s) -1.34 0.84 0.08; Rh(s) 1.37 0.83 0.09; Rh(s) 0.04 -6.25 -0.09; Rh(s) -1.36 -3.93 0.00; Rh(s) 1.44 -3.96 -0.10; O(l) 3.93 -0.78 1.23; O(l) -3.91 -0.76 1.23; O(l) -2.76 -4.64 1.26"}}, "notes": ["Some of the clean face's values are from a cell of another width.", "The two faces' tops are bound in unlike ways, so their difference includes a change of path."], "doubts": ["Some of these results are doubtful; see the notes after them."], "notes_on_the_results": {"doubts": ["On PET-MAD 7 of 64 starts of RhCp(CO)2* on the clean face broke up, so it may split as it lands. Its state is only the lowest that stayed whole."]}, "run_times": ["a search for a fragment's layers with the learned potential PET-MAD (133 atoms): 1,316 s on 16 vCPUs (AMD EPYC).", "anneals by molecular dynamics, and relaxations with a learned potential, and not DFT (108 atoms): 112 s on one shared H100.", "relaxations with a learned potential, and not DFT (108 atoms): 1 s on one shared H100.", "rev-vdW-DF2 relaxation of a slab in our DFT code, 4 runs (108 atoms): 73 to 109 s each on 16 vCPUs (AMD EPYC).", "rev-vdW-DF2 single point on a slab in our DFT code, with a search for lower electronic states, 4 runs (108 to 124 atoms): 47 to 1,398 s each on 16 vCPUs (AMD EPYC).", "a search for a fragment's poses with the learned potential PET-MAD (115 atoms): 945 s on 16 vCPUs (AMD EPYC).", "a search for a step's saddles with the learned potential PET-MAD, 2 runs (116 to 124 atoms): 1,403 to 3,732 s each on 16 vCPUs (AMD EPYC).", "a search for a fragment's poses among spectators with the learned potential PET-MAD (123 atoms): 1,003 s on 16 vCPUs (AMD EPYC).", "rev-vdW-DF2 search for a saddle and its ends in our DFT code, with the learned potential PET-MAD choosing the steps (124 atoms): 2,534 s on 16 vCPUs (AMD EPYC).", "r²SCAN+rVV10 single point on a slab in our DFT code, with a search for lower electronic states, 2 runs (108 to 124 atoms): 278 to 629 s each on 16 vCPUs (AMD EPYC).", "optB88-vdW single point on a slab in our DFT code, with a search for lower electronic states, 2 runs (108 to 124 atoms): 90 to 243 s each on 16 vCPUs (AMD EPYC).", "RPBE single point on a slab in our DFT code, with a search for lower electronic states, 2 runs (108 to 124 atoms): 76 to 164 s each on 16 vCPUs (AMD EPYC).", "rev-vdW-DF2 force constants of an adsorbate by finite differences in our DFT code, 3 runs (124 atoms): 1,634 to 2,266 s each on 16 vCPUs (AMD EPYC)."]}